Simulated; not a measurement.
{"formula": "Ba2UO2(PO4)2", "space_group": "P-1", "property": "elastic stiffness", "method": {"name": "r²SCAN, from the stresses under strains of about 1% with the atoms relaxed, at 0 K", "program": "dft", "known_error": "In our tests of r²SCAN on semiconductors and insulators without moments, the bulk modulus was typically 6% from the measured one (167 crystals), and the shear modulus 4%, mostly too high (57)."}, "notes": ["The constants are the independent ones, in Voigt's notation, with x along a and y in the plane of a and b.", "The first three moduli are a polycrystal's, as Hill's means of Reuss's and Voigt's bounds, and they give the sound speeds and the Debye temperature. The hydrostatic bulk modulus is a single crystal's, in the limit of zero pressure. The minimum conductivity is Cahill's estimate of what vibrations alone would carry in the same solid fully disordered, at high temperature, and isn't the crystal's.", "An elastically stable crystal can still have unstable vibrations.", "The values leave out spin–orbit coupling.", "The remaining notes are on the crystal's structure and ground state.", "Where empty 5f levels set the gap, that in r²SCAN can be far narrower than a hybrid functional's, and we haven't tested it against measurement.", "With spin–orbit coupling a gap in r²SCAN is usually too narrow, so it needn't be nearer the real one than the gap without."], "caution": "Some of these results are doubtful; see the notes after them.", "structure": {"cell": {"a": 6.755, "b": 8.674, "c": 9.163, "alpha": 105.51, "beta": 94.42, "gamma": 110.27}, "sites": [["Ba", "2i", 0.15, 0.0455, 0.2609], ["Ba", "2i", 0.1844, 0.5803, 0.8066], ["U", "2i", 0.4974, 0.7462, 0.2876], ["P", "2i", 0.2089, 0.821, 0.5298], ["P", "2i", 0.2258, 0.3086, 0.0364], ["O", "2i", 0.0019, 0.8086, 0.9617], ["O", "2i", 0.0572, 0.7212, 0.6154], ["O", "2i", 0.1426, 0.7391, 0.3517], ["O", "2i", 0.2071, 0.008, 0.5735], ["O", "2i", 0.2471, 0.5017, 0.1016], ["O", "2i", 0.2546, 0.2855, 0.8656], ["O", "2i", 0.3934, 0.2733, 0.1268], ["O", "2i", 0.4421, 0.834, 0.5619], ["O", "2i", 0.4133, 0.388, 0.6269], ["O", "2i", 0.4298, 0.8676, 0.1735]], "relaxed_in": "r²SCAN", "starting_structure": "a measured one from the Crystallography Open Database"}, "values": {"bulk_modulus_GPa": 47.0, "shear_modulus_GPa": 20.6, "young_modulus_GPa": 53.9, "poisson_ratio": 0.31, "elastically_stable": true, "elastic_constants_GPa": {"C11": 100, "C12": 33.3, "C13": 50.4, "C22": 54.8, "C23": 41.1, "C33": 85.6, "C44": 29.0, "C55": 32.9, "C66": 19.8, "C14": 8.6, "C15": -2.0, "C16": -5.0, "C24": 7.9, "C25": 6.7, "C26": -9.6, "C34": 10.2, "C35": -9.6, "C36": -8.4, "C45": -6.9, "C46": 0.7, "C56": 7.5}, "density_g_per_cm3": 5.12, "hydrostatic_bulk_modulus_GPa": 39.6, "bulk_modulus_bounds_GPa": [39.6, 54.5], "shear_modulus_bounds_GPa": [17.1, 24.1], "universal_anisotropy_index": 2.4, "bulk_over_shear_modulus": 2.29, "young_moduli_along_x_y_z_GPa": [68.1, 25.3, 41.3], "linear_compressibilities_along_x_y_z_per_TPa": [4.08, 19.8, 1.4], "longitudinal_sound_speed_km_per_s": 3.81, "transverse_sound_speed_km_per_s": 2.01, "mean_sound_speed_km_per_s": 2.24, "debye_temperature_K": 266, "minimum_lattice_thermal_conductivity_W_per_m_K": 0.69}, "ground_state": {"method": "r²SCAN", "program": "dft", "energy_above_hull_meV_per_atom": 0, "magnetic_order": "none"}, "notes_on_the_results": {"notes": ["The crystal is so anisotropic that its polycrystal's moduli are only a rough guide."]}, "run_times": {"this_property": ["r²SCAN relaxation in a fixed cell for the elastic constants, 13 runs (30 atoms, 48 k-points): from 28 s (3 steps) to 69 s (6 steps) on 16 vCPUs, summing to 10 min."]}}